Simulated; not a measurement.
{"formula": "BaCoOS", "space_group": "Cmcm", "property": "core-level shift in X-ray photoemission", "of": {"line": "S 2p", "reference": "2H-TaS₂, in space group 194"}, "method": {"name": "r²SCAN without spin–orbit coupling, with a core electron taken out of one atom in a supercell of 32 atoms, and the valence electrons relaxed (ΔSCF). Our own script subtracts the reference crystal's result", "program": "VASP 6.6.1, with our DFT code and pydefect 0.10.1 for a charged supercell's images", "known_error": "Our only tests on magnets were ten lines of Fe, Co, Ni, NiO, Co₃Sn₂S₂, CuBi₂O₄ and VN (to which r²SCAN gives moments), of which divalent Cu's lay 1.5 eV below the measured one, and the others from 0.7 below to 0.4 above, while in ionic oxides without moments most lines were about 1 eV too high."}, "notes": ["The spins were started in the crystal's antiferromagnetic order. The reference, 2H-TaS₂, is calculated with no moments allowed, so any shift includes what the moments themselves do.", "The hole leaves the supercell charged. The screening part includes a correction of +0.38 eV for its periodic images, with the electrons' permittivity of 6.1 to 7.0 that our DFT code gives in PBEsol+U.", "Counted from the valence band's top, as the known error's measurements of such crystals are too, a shift tells as much of that top as of the atom's charge. Counted from the Fermi level, as most spectra are, the line would lie higher by up to that top's real distance from the conduction band. The top is r²SCAN's, whose error differs between kinds of state, so a small shift between two crystals with unlike tops may be the functional's.", "A positive shift is a higher binding energy than the reference's. The initial-state part is from the level's depth in the ground state, and the screening part is positive where the hole is screened less well than in the reference. Satellites, vibrations and surfaces are left out.", "The level's depth is from the crystal's own cell, and the screening part from two runs of the supercell with the same settings, with the hole and without. There the hole's atom is a species of its own, and the others may have softer PAW files.", "The reference was calculated at its measured structure.", "The remaining notes are on the crystal's structure and ground state.", "r²SCAN can choose the wrong magnetic order, or give one to a crystal that really has none.", "r²SCAN puts the magnetic metals Cr, Fe and Co too low in energy beside many of their compounds, so this crystal's energy above the hull may be too high."], "caution": "The crystal's structure or ground state is in some doubt; see the notes after the results.", "values": {"binding_energy_from_the_valence_band_top_eV": 161.12, "binding_energy_shift_eV": 0.31, "initial_state_part_eV": -0.31, "screening_part_eV": 0.61, "counted_from": "the valence band's top", "reference_counted_from": "the Fermi level"}, "structure": {"cell": {"a": 3.961, "b": 12.708, "c": 6.089}, "sites": [["Ba", "4c", 0, 0.386, 0.25], ["Co", "4c", 0, 0.0939, 0.25], ["O", "4a", 0, 0, 0], ["S", "4c", 0, 0.6874, 0.25]], "relaxed_in": "r²SCAN", "starting_structure": "a calculated one from the Materials Project"}, "ground_state": {"method": "r²SCAN", "program": "our DFT code", "energy_above_hull_meV_per_atom": 15, "magnetic_order": "antiferromagnetic"}, "notes_on_the_results": {"notes": ["The remaining notes are on the crystal's structure and ground state.", "Without a U, the gap in r²SCAN of a compound with moments on an open d shell can be several times too narrow."]}, "run_times": {"this_property": ["Our DFT code, PBEsol+U DFPT permittivity and Born charges with their ground state (16 atoms, 60 k-points, further k-points of its own for the field's response, spin-polarised): 60 s on 16 vCPUs (Intel Xeon).", "pydefect, image-charge correction: 2 s on 4 vCPUs (AMD EPYC).", "Its runs, timed or not, include those on its reference."]}}